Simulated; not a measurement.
{"formula": "Y2Ti2O7", "space_group": "Fd-3m", "property": "surface energy and band edges", "of": {"face": "(1 1 1)", "terminations": ["3 O, with O at 0.26 Å beneath it as cut", "3 O, with YTi3 at 0.46 Å beneath it as cut"]}, "method": {"name": "r²SCAN on a slab", "program": "dft"}, "notes": ["The cut breaks 9.1 Y–O (2.19 to 2.48 Å) and 6.8 Ti–O (1.96 Å) bonds per nm², for the two new faces together.", "The slab's two sides differ, so its energy and stress are their means, and any pair of numbers is in the order of the terminations.", "The slab is bare and stoichiometric. A learned potential (PET-OMat) chose its cut.", "The remaining notes are on the crystal's structure and ground state.", "A real form can lie above another if it is made at high pressure or temperature. DFT can also misrank two forms, as r²SCAN puts rutile above anatase, and hcp Co above bcc.", "In a wide-gap oxide of Ti, V, Nb, Ta, Mo or W, the gap in r²SCAN is typically 0 to 15% below the measured edge of absorption, by our tests."], "caution": "Some of these results are doubtful; see the notes after them.", "values": {"mean_surface_energy_J_per_m2": null, "ionisation_energy_eV": null, "electron_affinity_eV": null}, "structure": {"origin_choice": 2, "cell": {"a": 10.095}, "sites": [["Y", "16c", 0, 0, 0], ["Ti", "16d", 0.5, 0.5, 0.5], ["O", "8a", 0.125, 0.125, 0.125], ["O", "48f", 0.4204, 0.125, 0.125]], "relaxed_in": "r²SCAN", "starting_structure": "a measured one from the Crystallography Open Database", "slab": {"atoms": 66, "thickness_A": 17.5, "surface_cell": {"a": 7.14, "b": 7.14, "gamma": 120.0}}}, "ground_state": {"method": "r²SCAN", "program": "dft", "energy_above_hull_meV_per_atom": 9, "magnetic_order": "none"}, "notes_on_the_results": {"notes": ["As cut, the slab has an electric field inside, from a polar cut or from charge that passes between its sides, and it wasn't relaxed. Another termination of this face needn't have one. Such a field tilts a slab's levels, and makes its energy depend on its thickness. So its figures are unreliable, and none is given as a value.", "The remaining notes are on the crystal's structure and ground state.", "The crystal lies 9 meV per atom above another structure of this formula, one built by analogy with a form of Nd₂Ti₂O₇, in space group P2_1."], "on_the_method": {"known_error": "None applies, since it gives no value."}}, "run_times": {"this_property": ["The learned potential PET-OMat, first guess at the structure, which DFT may not use (22 atoms): 8 s on 4 vCPUs (Intel Xeon).", "The learned potential PET-OMat, screening and relaxations of candidate slabs, 6 runs: from 1.9 min (at most 128 atoms, 1 face) to 11 min (at most 200 atoms, 1 face) on 16 vCPUs (AMD EPYC), summing to 28 min.", "r²SCAN single point, 16 runs: from 14 s (22 atoms, 99 k-points) to 20 min (110 atoms, 48 k-points, cell with vacuum) on 16 vCPUs (AMD EPYC), summing to 71 min.", "r²SCAN single point, 6 runs: from 8 s (22 atoms, 45 k-points) to 86 s (66 atoms, 4 k-points, cell with vacuum) on 4 vCPUs (AMD EPYC), summing to 3.5 min.", "r²SCAN single point, 3 runs (cell with vacuum): from 15 min (132 atoms, 40 k-points) to 64 min (176 atoms, 32 k-points) on 32 vCPUs (AMD EPYC), summing to 2.0 h.", "r²SCAN relaxation in a fixed cell, 4 runs (cell with vacuum): from 4.1 min (66 atoms, 9 k-points, 9 steps) to 27 min (110 atoms, 6 k-points, 13 steps) on 16 vCPUs (AMD EPYC), summing to 49 min.", "r²SCAN single point with band energies, 2 runs (cell with vacuum): 4.2 min (88 atoms, 9 k-points, bands at 16 k-points) and 8.5 min (110 atoms, 6 k-points, bands at 14 k-points) on 16 vCPUs (AMD EPYC).", "r²SCAN single point with band energies (22 atoms, 3×3×3 k-mesh, bands at 1 k-point): 6 s on 4 vCPUs (AMD EPYC).", "HSE06 single point with band energies (22 atoms, 3×3×3 k-mesh, bands at 3 k-points): 31 s on 16 vCPUs (AMD EPYC).", "HSE06 single point, 2 runs (66 atoms, 4 k-points, cell with vacuum): 13 to 24 min each on 16 vCPUs (AMD EPYC).", "Together these used 117 vCPU-hours.", "These runs were for 7 cuts of its faces together."]}}